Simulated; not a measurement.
{"material": "amorphous Si₀.₈B₀.₂O₁.₉ on Si", "family": "amorphous insulators on silicon, germanium and other cubic channels", "design": {"channel": "Si", "host": "Si", "guest": "B", "share": 0.2, "nitrogen": 0}, "what": "one periodic stack of amorphous Si₀.₈B₀.₂O₁.₉ and Si(001), with two interfaces", "formula": "B8O92Si120", "method": "A stack is periodic, with two abrupt interfaces on Si(001), and has no native oxide, interlayer, hydrogen or fixed charge. The insulator has just enough extra anions to take the electrons of the faces' cut bonds. The insulator was melted and quenched between the faces by the learned potential PET-MAD, with every mass set to 25 u, under restraints that keep the channel whole, its back bonds free of anions, the anions apart and the film unpolarised. Then r²SCAN relaxed it for up to about eight steps at one k-point, with the channel's inner planes held, and lined up the two sides by the potentials at their atoms. The insulator's edges are medians over 6 cells of the glass alone, which PET-MAD quenched and r²SCAN relaxed. They are from PBE0 with 1/ε∞ of exact exchange, in one snapshot of PET-MAD's zero-point and 300 K vibrations. The channel's edges are HSE06's at r²SCAN's lattice, with the valence edge raised as spin–orbit coupling raises r²SCAN's. The code is our DFT code, but for the channel's lattice and spin–orbit shift and the glass's ε∞, which are VASP's.", "check_against_measurements": {"summary": "This method failed its check, against internal photoemission from one group on 12 channels and photoemission from seven groups on silicon. Between channels, a change in the insulator's conduction edge over the channel's valence edge was 0.68 eV off (root mean square), where 0.5 was allowed and predicting no change gives 0.70. A change of insulator was 0.69 eV off for electrons, against 0.64, and 0.87 for holes, against 0.92. Without silica, both were about twice as far off as predicting no change. Against internal photoemission, the conduction edges of insulators other than silica lay 0.5 eV too low on silicon, on average, and 0.5 eV too high on germanium. Barriers for holes were 0.7 eV too high on average, and Al₂O₃'s and HfO₂'s on silicon 0.9 to 2.3 eV too high. Nine of the alloy channels weren't compared, SiGe among them. The channel's gap, which the barrier for electrons subtracts, is unchecked, as are the density, the permittivity and the bonds.", "properties": {}}, "caveats": ["The potential feels no long-range field, and it sets where the ions near the interface end up, and so the interface's dipole. Melting eight pairs again in r²SCAN moved their mean barriers by up to 0.7 eV, and the standard errors leave that out.", "A stack has a gap if r²SCAN gives it over 0.3 eV at its one k-point. The others are averaged in, and the mean is unsound if they are the majority.", "By our own rule, a cell is partly crystallised if its cations' strongest Bragg peak is over half a perfect crystal's. Glassy ones have 0.15 to 0.4 of it, and some lie between.", "The hybrid's gaps of these glasses can miss those of real films by about 2 eV either way. Silica's is 9.9 eV against a measured 8.9 (Afanas'ev and Stesmans, 2000)."], "against_photoemission": "This very pair wasn't compared. In the check's SiO₂ on Si, the insulator's conduction edge over the channel's valence edge is 0.11 eV below the median of 3 series of measurements (whose values span 0.2 eV), and the barrier for holes is 1.13 eV above the median of 5 series of measurements (whose values span 0.5 eV). This design may miss by another amount.", "this_stack": {"electron_barrier_ev": 2.628, "hole_barrier_ev": 6.372, "r2scan_gap_at_one_k_point_ev": 0.96}, "mean_of_all_stacks": {"electron_barrier_ev": 3.015, "hole_barrier_ev": 5.987, "percent_with_a_gap": 100.0}, "partly_crystallised": false, "strongest_bragg_peak_of_the_cations": 0.217, "mean_atom_of_the_channel_faces": {"bonds_to_insulator_anions": 2.062, "bonds_to_insulator_cations": 0.0, "bonds_along_the_face": 0.0, "share_with_under_four_bonds": 0.0}, "largest_force_left_ev_angstrom": 0.085, "quench_ps": 13.8, "structure_from_learned_potential": {"lattice_angstrom": [[10.88, 0.0, 0.0], [0.0, 10.88, 0.0], [0.0, 0.0, 30.155]], "sites_fractional": [["Si", 0.9716, 0.9736, 0.4514], ["Si", 0.2763, 0.2553, 0.4362], ["Si", 0.9558, 0.4493, 0.4534], ["Si", 0.2534, 0.7339, 0.4488], ["Si", 0.5436, 0.0387, 0.4531], ["Si", 0.7517, 0.2419, 0.4385], ["Si", 0.4918, 0.4548, 0.4466], ["Si", 0.7705, 0.7589, 0.4509], ["Si", 0.1173, 0.3709, 0.4055], ["Si", 0.3899, 0.1096, 0.4016], ["Si", 0.1229, 0.866, 0.4088], ["Si", 0.3851, 0.6147, 0.4066], ["Si", 0.6289, 0.3691, 0.3975], ["Si", 0.8803, 0.1118, 0.4013], ["Si", 0.6275, 0.8746, 0.4093], ["Si", 0.8743, 0.612, 0.4085], ["Si", 0.9998, 0.2467, 0.3592], ["Si", 0.247, 0.9917, 0.3618], ["Si", 0.9976, 0.744, 0.3624], ["Si", 0.2473, 0.4995, 0.3616], ["Si", 0.4984, 0.2455, 0.3569], ["Si", 0.746, 0.9935, 0.3596], ["Si", 0.5015, 0.7506, 0.3626], ["Si", 0.7517, 0.5031, 0.3588], ["Si", 0.125, 0.125, 0.3157], ["Si", 0.375, 0.375, 0.3157], ["Si", 0.125, 0.625, 0.3157], ["Si", 0.375, 0.875, 0.3157], ["Si", 0.625, 0.125, 0.3157], ["Si", 0.875, 0.375, 0.3157], ["Si", 0.625, 0.625, 0.3157], ["Si", 0.875, 0.875, 0.3157], ["Si", 0.0, 0.0, 0.2706], ["Si", 0.25, 0.25, 0.2706], ["Si", 0.0, 0.5, 0.2706], ["Si", 0.25, 0.75, 0.2706], ["Si", 0.5, 0.0, 0.2706], ["Si", 0.75, 0.25, 0.2706], ["Si", 0.5, 0.5, 0.2706], ["Si", 0.75, 0.75, 0.2706], ["Si", 0.125, 0.375, 0.2255], ["Si", 0.375, 0.125, 0.2255], ["Si", 0.125, 0.875, 0.2255], ["Si", 0.375, 0.625, 0.2255], ["Si", 0.625, 0.375, 0.2255], ["Si", 0.875, 0.125, 0.2255], ["Si", 0.625, 0.875, 0.2255], ["Si", 0.875, 0.625, 0.2255], ["Si", 0.0, 0.25, 0.1804], ["Si", 0.25, 0.0, 0.1804], ["Si", 0.0, 0.75, 0.1804], ["Si", 0.25, 0.5, 0.1804], ["Si", 0.5, 0.25, 0.1804], ["Si", 0.75, 0.0, 0.1804], ["Si", 0.5, 0.75, 0.1804], ["Si", 0.75, 0.5, 0.1804], ["Si", 0.125, 0.125, 0.1353], ["Si", 0.375, 0.375, 0.1353], ["Si", 0.125, 0.625, 0.1353], ["Si", 0.375, 0.875, 0.1353], ["Si", 0.625, 0.125, 0.1353], ["Si", 0.875, 0.375, 0.1353], ["Si", 0.625, 0.625, 0.1353], ["Si", 0.875, 0.875, 0.1353], ["Si", 0.999, 0.0042, 0.0884], ["Si", 0.2448, 0.2537, 0.0871], ["Si", 0.9933, 0.5039, 0.0882], ["Si", 0.2559, 0.7456, 0.0924], ["Si", 0.4973, 0.0043, 0.0887], ["Si", 0.7494, 0.2556, 0.0876], ["Si", 0.499, 0.501, 0.0879], ["Si", 0.7462, 0.7583, 0.0897], ["Si", 0.1137, 0.3776, 0.0411], ["Si", 0.3746, 0.1335, 0.0411], ["Si", 0.1394, 0.8767, 0.0501], ["Si", 0.3745, 0.629, 0.0429], ["Si", 0.6311, 0.3901, 0.0398], ["Si", 0.8732, 0.1301, 0.041], ["Si", 0.6135, 0.8714, 0.0432], ["Si", 0.8754, 0.643, 0.0432], ["Si", 0.9837, 0.2636, 0.9901], ["Si", 0.285, 0.9671, 0.0018], ["Si", 0.0333, 0.7467, 0.0025], ["Si", 0.2219, 0.5275, 0.0008], ["Si", 0.5233, 0.2408, 0.9974], ["Si", 0.7206, 0.0185, 0.0014], ["Si", 0.4864, 0.7478, 0.9893], ["Si", 0.7231, 0.5608, 0.9963], ["O", 0.7031, 0.3525, 0.9083], ["O", 0.1673, 0.3512, 0.7978], ["O", 0.4818, 0.4172, 0.6979], ["O", 0.047, 0.0185, 0.5828], ["Si", 0.3099, 0.8589, 0.6142], ["O", 0.6481, 0.1475, 0.463], ["B", 0.8535, 0.5997, 0.7074], ["O", 0.4818, 0.1069, 0.5945], ["O", 0.4501, 0.8827, 0.6345], ["O", 0.6107, 0.653, 0.9884], ["Si", 0.0598, 0.6376, 0.7561], ["O", 0.492, 0.9911, 0.502], ["O", 0.9931, 0.0406, 0.4991], ["O", 0.7193, 0.3502, 0.552], ["O", 0.2777, 0.3508, 0.8772], ["O", 0.1223, 0.6337, 0.9841], ["O", 0.1858, 0.6367, 0.482], ["O", 0.9848, 0.5661, 0.795], ["O", 0.0783, 0.1611, 0.723], ["B", 0.74, 0.8647, 0.6121], ["O", 0.3717, 0.2691, 0.6428], ["O", 0.4745, 0.7458, 0.8577], ["O", 0.2212, 0.4086, 0.5143], ["O", 0.6232, 0.5691, 0.5653], ["O", 0.212, 0.9864, 0.955], ["O", 0.1211, 0.7745, 0.7589], ["O", 0.6241, 0.1241, 0.9029], ["O", 0.7823, 0.5502, 0.9462], ["Si", 0.5841, 0.2666, 0.9043], ["O", 0.7549, 0.6326, 0.7321], ["Si", 0.1096, 0.9068, 0.9295], ["O", 0.909, 0.3772, 0.6057], ["B", 0.4427, 0.6774, 0.8949], ["O", 0.8926, 0.4651, 0.8739], ["O", 0.7637, 0.6024, 0.82], ["Si", 0.4137, 0.2415, 0.5934], ["O", 0.5483, 0.6378, 0.7805], ["O", 0.7312, 0.224, 0.6298], ["O", 0.0191, 0.9393, 0.6645], ["O", 0.0482, 0.1739, 0.9531], ["O", 0.089, 0.1742, 0.6458], ["Si", 0.714, 0.0978, 0.6556], ["O", 0.0659, 0.0731, 0.7935], ["O", 0.3262, 0.8817, 0.5611], ["O", 0.6257, 0.1322, 0.9909], ["O", 0.2275, 0.1869, 0.4812], ["O", 0.1736, 0.5862, 0.5665], ["Si", 0.9582, 0.446, 0.6509], ["O", 0.2545, 0.3509, 0.7121], ["Si", 0.5958, 0.4318, 0.5466], ["Si", 0.2301, 0.801, 0.7951], ["Si", 0.1984, 0.5874, 0.62], ["O", 0.5112, 0.76, 0.5297], ["O", 0.642, 0.4413, 0.7633], ["B", 0.1785, 0.0516, 0.8129], ["O", 0.8375, 0.8482, 0.6391], ["O", 0.2492, 0.1448, 0.8295], ["Si", 0.4947, 0.7572, 0.8051], ["O", 0.0672, 0.5425, 0.6388], ["Si", 0.1893, 0.2754, 0.8445], ["O", 0.1719, 0.547, 0.7433], ["Si", 0.2416, 0.4252, 0.7601], ["Si", 0.6424, 0.7025, 0.543], ["Si", 0.0065, 0.1408, 0.9029], ["Si", 0.5037, 0.3972, 0.7517], ["Si", 0.5716, 0.2118, 0.8128], ["O", 0.7629, 0.9718, 0.9515], ["O", 0.7289, 0.9441, 0.8643], ["B", 0.7993, 0.1503, 0.7873], ["O", 0.6065, 0.8512, 0.7945], ["Si", 0.683, 0.5808, 0.7756], ["O", 0.3962, 0.8756, 0.9894], ["Si", 0.9011, 0.5804, 0.8399], ["Si", 0.4161, 0.8698, 0.5186], ["Si", 0.1001, 0.0305, 0.6333], ["Si", 0.8252, 0.4282, 0.9204], ["Si", 0.6641, 0.9704, 0.8169], ["O", 0.8596, 0.1351, 0.8951], ["O", 0.5498, 0.0663, 0.818], ["O", 0.2818, 0.4598, 0.9573], ["O", 0.1505, 0.5469, 0.8931], ["O", 0.901, 0.1946, 0.7659], ["O", 0.3699, 0.7885, 0.7775], ["O", 0.0041, 0.3414, 0.6852], ["O", 0.0036, 0.5002, 0.5022], ["O", 0.5249, 0.2906, 0.8551], ["O", 0.5759, 0.082, 0.6753], ["O", 0.7238, 0.699, 0.4981], ["B", 0.8964, 0.9389, 0.6633], ["O", 0.6736, 0.9794, 0.6165], ["O", 0.3814, 0.4559, 0.7748], ["O", 0.2974, 0.2164, 0.5625], ["O", 0.1731, 0.7946, 0.9032], ["O", 0.8505, 0.3414, 0.4625], ["O", 0.9664, 0.6506, 0.7144], ["O", 0.4913, 0.3533, 0.5721], ["O", 0.3345, 0.8344, 0.4762], ["O", 0.4583, 0.7242, 0.9354], ["O", 0.0528, 0.0012, 0.8931], ["O", 0.8731, 0.8641, 0.4622], ["Si", 0.2803, 0.4793, 0.9044], ["O", 0.8422, 0.519, 0.6722], ["Si", 0.1432, 0.5352, 0.518], ["O", 0.4918, 0.2861, 0.9459], ["Si", 0.8079, 0.2824, 0.5873], ["O", 0.0661, 0.2381, 0.5414], ["O", 0.2494, 0.7289, 0.6271], ["O", 0.5563, 0.4582, 0.4956], ["O", 0.771, 0.0272, 0.7841], ["O", 0.394, 0.5616, 0.8869], ["Si", 0.7462, 0.0412, 0.9047], ["B", 0.0152, 0.1454, 0.7621], ["B", 0.058, 0.2284, 0.6862], ["O", 0.9092, 0.3546, 0.9558], ["O", 0.9736, 0.6917, 0.8652], ["O", 0.0054, 0.8405, 0.9604], ["O", 0.0599, 0.2417, 0.8682], ["O", 0.8566, 0.1593, 0.5617], ["O", 0.2035, 0.6905, 0.8295], ["O", 0.3041, 0.4968, 0.6396], ["Si", 0.5213, 0.0102, 0.6317], ["O", 0.7205, 0.2315, 0.8067], ["O", 0.3826, 0.3544, 0.4495], ["Si", 0.9908, 0.1111, 0.546], ["O", 0.8323, 0.0408, 0.6787], ["Si", 0.2042, 0.2651, 0.526], ["O", 0.7088, 0.7889, 0.5797], ["Si", 0.1216, 0.682, 0.8745], ["Si", 0.3515, 0.3889, 0.6739], ["O", 0.221, 0.9358, 0.8154], ["O", 0.2367, 0.9755, 0.6338], ["O", 0.5042, 0.2541, 0.767]]}, "structure_after_r2scan": {"lattice_angstrom": [[10.88, 0.0, 0.0], [0.0, 10.88, 0.0], [0.0, 0.0, 30.155]], "sites_fractional": [["Si", 0.9682, 0.9736, 0.4533], ["Si", 0.2787, 0.2579, 0.4399], ["Si", 0.9541, 0.4503, 0.4554], ["Si", 0.2522, 0.7362, 0.4497], ["Si", 0.5457, 0.0435, 0.4549], ["Si", 0.7517, 0.2439, 0.4412], ["Si", 0.4902, 0.457, 0.4476], ["Si", 0.7699, 0.762, 0.4526], ["Si", 0.1178, 0.3703, 0.4079], ["Si", 0.3902, 0.1133, 0.4035], ["Si", 0.1211, 0.8681, 0.4101], ["Si", 0.3835, 0.6163, 0.4075], ["Si", 0.6282, 0.3698, 0.3992], ["Si", 0.8793, 0.1133, 0.4031], ["Si", 0.6281, 0.8779, 0.4107], ["Si", 0.872, 0.6126, 0.4099], ["Si", 0.0005, 0.247, 0.3602], ["Si", 0.248, 0.9932, 0.3625], ["Si", 0.997, 0.7446, 0.363], ["Si", 0.2467, 0.4989, 0.3622], ["Si", 0.4989, 0.2463, 0.3574], ["Si", 0.747, 0.9951, 0.36], ["Si", 0.5018, 0.7516, 0.363], ["Si", 0.7509, 0.5027, 0.3593], ["Si", 0.125, 0.125, 0.3157], ["Si", 0.375, 0.375, 0.3157], ["Si", 0.125, 0.625, 0.3157], ["Si", 0.375, 0.875, 0.3157], ["Si", 0.625, 0.125, 0.3157], ["Si", 0.875, 0.375, 0.3157], ["Si", 0.625, 0.625, 0.3157], ["Si", 0.875, 0.875, 0.3157], ["Si", 0.0, 0.0, 0.2706], ["Si", 0.25, 0.25, 0.2706], ["Si", 0.0, 0.5, 0.2706], ["Si", 0.25, 0.75, 0.2706], ["Si", 0.5, 0.0, 0.2706], ["Si", 0.75, 0.25, 0.2706], ["Si", 0.5, 0.5, 0.2706], ["Si", 0.75, 0.75, 0.2706], ["Si", 0.125, 0.375, 0.2255], ["Si", 0.375, 0.125, 0.2255], ["Si", 0.125, 0.875, 0.2255], ["Si", 0.375, 0.625, 0.2255], ["Si", 0.625, 0.375, 0.2255], ["Si", 0.875, 0.125, 0.2255], ["Si", 0.625, 0.875, 0.2255], ["Si", 0.875, 0.625, 0.2255], ["Si", 0.0, 0.25, 0.1804], ["Si", 0.25, 0.0, 0.1804], ["Si", 0.0, 0.75, 0.1804], ["Si", 0.25, 0.5, 0.1804], ["Si", 0.5, 0.25, 0.1804], ["Si", 0.75, 0.0, 0.1804], ["Si", 0.5, 0.75, 0.1804], ["Si", 0.75, 0.5, 0.1804], ["Si", 0.125, 0.125, 0.1353], ["Si", 0.375, 0.375, 0.1353], ["Si", 0.125, 0.625, 0.1353], ["Si", 0.375, 0.875, 0.1353], ["Si", 0.625, 0.125, 0.1353], ["Si", 0.875, 0.375, 0.1353], ["Si", 0.625, 0.625, 0.1353], ["Si", 0.875, 0.875, 0.1353], ["Si", 0.9978, 0.0054, 0.0901], ["Si", 0.2442, 0.2537, 0.0885], ["Si", 0.9937, 0.5034, 0.0895], ["Si", 0.255, 0.7454, 0.0938], ["Si", 0.4966, 0.0048, 0.0894], ["Si", 0.7489, 0.255, 0.0889], ["Si", 0.4991, 0.5004, 0.0892], ["Si", 0.7465, 0.7577, 0.0907], ["Si", 0.1128, 0.3761, 0.0431], ["Si", 0.372, 0.134, 0.0427], ["Si", 0.136, 0.8779, 0.0534], ["Si", 0.3733, 0.6271, 0.0454], ["Si", 0.6311, 0.3879, 0.0419], ["Si", 0.8738, 0.1302, 0.0429], ["Si", 0.6155, 0.8724, 0.0446], ["Si", 0.8758, 0.6411, 0.0454], ["Si", 0.9817, 0.2644, 0.9938], ["Si", 0.2818, 0.9663, 0.0063], ["Si", 0.0325, 0.7471, 0.0065], ["Si", 0.221, 0.5268, 0.005], ["Si", 0.5224, 0.2402, 0.0006], ["Si", 0.7223, 0.0203, 0.0045], ["Si", 0.4883, 0.7493, 0.9957], ["Si", 0.7223, 0.5569, 0.0009], ["O", 0.7012, 0.3536, 0.9116], ["O", 0.1656, 0.3532, 0.8004], ["O", 0.4791, 0.4296, 0.7022], ["O", 0.0445, 0.0296, 0.5846], ["Si", 0.3075, 0.8668, 0.6136], ["O", 0.6498, 0.1513, 0.4678], ["B", 0.8496, 0.6043, 0.7113], ["O", 0.4794, 0.1169, 0.5951], ["O", 0.4488, 0.8895, 0.6337], ["O", 0.6067, 0.645, 0.9959], ["Si", 0.0571, 0.6422, 0.76], ["O", 0.4909, 0.9973, 0.504], ["O", 0.9881, 0.0448, 0.5011], ["O", 0.7162, 0.3608, 0.5551], ["O", 0.2779, 0.3582, 0.8796], ["O", 0.1232, 0.6351, 0.9889], ["O", 0.1876, 0.6449, 0.4861], ["O", 0.9847, 0.5704, 0.7996], ["O", 0.0793, 0.1704, 0.7256], ["B", 0.7419, 0.8732, 0.6105], ["O", 0.3806, 0.2803, 0.6457], ["O", 0.473, 0.7529, 0.8625], ["O", 0.2208, 0.4161, 0.5187], ["O", 0.6158, 0.5764, 0.568], ["O", 0.2077, 0.9879, 0.9598], ["O", 0.1189, 0.7787, 0.7636], ["O", 0.6243, 0.1251, 0.9064], ["O", 0.779, 0.551, 0.9502], ["Si", 0.583, 0.2669, 0.9071], ["O", 0.7501, 0.6329, 0.7366], ["Si", 0.1068, 0.9086, 0.9336], ["O", 0.9074, 0.3864, 0.6085], ["B", 0.4455, 0.6852, 0.9005], ["O", 0.8924, 0.4678, 0.8783], ["O", 0.7619, 0.6038, 0.8246], ["Si", 0.4106, 0.2512, 0.5948], ["O", 0.5456, 0.6391, 0.7869], ["O", 0.7303, 0.2348, 0.6322], ["O", 0.0188, 0.951, 0.6661], ["O", 0.0479, 0.1774, 0.9563], ["O", 0.0929, 0.1828, 0.6486], ["Si", 0.7123, 0.1048, 0.6549], ["O", 0.0696, 0.0808, 0.7961], ["O", 0.3198, 0.893, 0.5611], ["O", 0.6239, 0.1309, 0.9948], ["O", 0.2324, 0.1903, 0.4859], ["O", 0.1622, 0.5907, 0.5695], ["Si", 0.9576, 0.4542, 0.6534], ["O", 0.2549, 0.3579, 0.7142], ["Si", 0.5924, 0.4405, 0.5473], ["Si", 0.2279, 0.8052, 0.7995], ["Si", 0.1951, 0.5957, 0.6216], ["O", 0.5047, 0.7685, 0.5346], ["O", 0.6375, 0.4431, 0.7692], ["B", 0.1804, 0.0568, 0.8159], ["O", 0.8393, 0.8596, 0.6379], ["O", 0.2511, 0.1485, 0.8337], ["Si", 0.4933, 0.7609, 0.81], ["O", 0.0668, 0.5524, 0.6441], ["Si", 0.1901, 0.2802, 0.8473], ["O", 0.169, 0.5515, 0.7477], ["Si", 0.2392, 0.4285, 0.7625], ["Si", 0.6365, 0.708, 0.5441], ["Si", 0.0068, 0.1437, 0.906], ["Si", 0.5, 0.4015, 0.7552], ["Si", 0.5703, 0.2143, 0.8149], ["O", 0.764, 0.9744, 0.9543], ["O", 0.7305, 0.9475, 0.8667], ["B", 0.7986, 0.1526, 0.789], ["O", 0.6067, 0.852, 0.7985], ["Si", 0.6799, 0.5826, 0.7803], ["O", 0.3902, 0.8726, 0.995], ["Si", 0.8998, 0.5827, 0.8441], ["Si", 0.4127, 0.8769, 0.519], ["Si", 0.1008, 0.04, 0.6341], ["Si", 0.8224, 0.4296, 0.9242], ["Si", 0.6649, 0.9729, 0.8194], ["O", 0.8599, 0.139, 0.8986], ["O", 0.5503, 0.0685, 0.8208], ["O", 0.2793, 0.4595, 0.9609], ["O", 0.1483, 0.5508, 0.8975], ["O", 0.9016, 0.1973, 0.7691], ["O", 0.3684, 0.793, 0.7827], ["O", 0.0039, 0.3492, 0.6879], ["O", 0.0013, 0.5046, 0.5042], ["O", 0.5247, 0.2911, 0.8579], ["O", 0.5752, 0.084, 0.6749], ["O", 0.717, 0.7034, 0.4997], ["B", 0.8963, 0.9497, 0.6625], ["O", 0.6742, 0.9881, 0.6148], ["O", 0.3778, 0.4576, 0.7793], ["O", 0.2849, 0.2278, 0.5693], ["O", 0.1715, 0.796, 0.908], ["O", 0.849, 0.3428, 0.467], ["O", 0.9604, 0.6579, 0.7199], ["O", 0.4868, 0.3613, 0.5723], ["O", 0.3336, 0.8375, 0.477], ["O", 0.4703, 0.7314, 0.9404], ["O", 0.0513, 0.0033, 0.8971], ["O", 0.8726, 0.864, 0.468], ["Si", 0.2791, 0.4845, 0.9083], ["O", 0.8415, 0.5244, 0.6762], ["Si", 0.1401, 0.541, 0.5196], ["O", 0.4912, 0.2855, 0.949], ["Si", 0.8064, 0.2922, 0.589], ["O", 0.0617, 0.2464, 0.5426], ["O", 0.2475, 0.7372, 0.6281], ["O", 0.5577, 0.4688, 0.4965], ["O", 0.7712, 0.0293, 0.7864], ["O", 0.3925, 0.5706, 0.8936], ["Si", 0.7471, 0.0436, 0.9075], ["B", 0.0168, 0.1507, 0.7643], ["B", 0.0591, 0.2368, 0.6883], ["O", 0.9032, 0.3558, 0.9608], ["O", 0.9708, 0.6946, 0.8699], ["O", 0.0031, 0.8412, 0.9644], ["O", 0.0623, 0.2449, 0.872], ["O", 0.855, 0.1675, 0.565], ["O", 0.2016, 0.6952, 0.8341], ["O", 0.3013, 0.5068, 0.6427], ["Si", 0.5209, 0.0162, 0.6302], ["O", 0.7194, 0.2327, 0.8088], ["O", 0.3835, 0.3558, 0.4566], ["Si", 0.9873, 0.1192, 0.5466], ["O", 0.829, 0.0481, 0.6792], ["Si", 0.2014, 0.2723, 0.5286], ["O", 0.7071, 0.792, 0.581], ["Si", 0.1191, 0.6853, 0.8786], ["Si", 0.352, 0.3989, 0.6759], ["O", 0.2185, 0.9396, 0.8204], ["O", 0.2365, 0.9823, 0.6355], ["O", 0.5008, 0.2573, 0.7697]]}, "definitions": "The barrier for holes is the channel's valence edge less the insulator's, and that for electrons is the insulator's conduction edge less the channel's. By our own rule, the glass's valence edge passes over one filled level for every 20 anions, which in oxides usually puts it 0.2 to 0.7 eV under the highest, and with nitrogen can put it further. Its conduction edge passes over up to as many empty levels that are spread over fewer than ten atoms.", "run_times": ["r²SCAN and HSE06 on the channel's crystal in our DFT code (8 atoms): 26 s on 16 vCPUs (Intel Xeon).", "melt, quench and vibrations of the glass with PET-MAD, 6 runs (116 atoms): 1,017 to 2,958 s each on 4 vCPUs (AMD EPYC, Intel Xeon).", "r²SCAN relaxation of the glass in our DFT code, 6 runs (116 atoms): 87 to 425 s each on 16 vCPUs (AMD EPYC, Intel Xeon).", "levels of the glass in our DFT code, once with HSE06 and twice with dielectric-dependent PBE0, 6 runs (116 atoms): 215 to 599 s each on 16 vCPUs (AMD EPYC, Intel Xeon).", "melt and quench of the insulator on the channel with PET-MAD, 10 runs (220 atoms): 550 to 1,357 s each on 16 vCPUs (AMD EPYC, Intel Xeon).", "r²SCAN relaxation of the stack in our DFT code, 10 runs (220 atoms): 122 to 231 s each on 16 vCPUs (Intel Xeon)."]}